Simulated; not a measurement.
{"step": "HfF2* → HfF* + F*", "face": "HfSi(210)", "about": "Part of a network of reactions for the thermal atomic layer deposition of HfSi on itself. The slab was cut from the crystal at rev-vdW-DF2's lattice (a = 6.878, b = 3.778, c = 5.234 Å), and is 6.0 Å thick, with its lowest 42% of atoms held and Si outermost. In rev-vdW-DF2 it had the lowest surface energy of 39 endings of 9 low-index faces that aren't polar, each in its smallest cell, at chemical potentials midway between those of the film's equilibria with its two neighbouring solids. In rev-vdW-DF2's tests of this slab with Cl, CO and an adatom, a finer k-mesh than the energies' moved an energy of adsorption by up to 0.004 eV (0.2%), a wider cell (where the site was the same) by 0.009 eV (0.5%), and more held layers by 0.07 eV (4.1%), where the percentages are of those energies' mean size.", "method": "Plane-wave PAW DFT in our DFT code. rev-vdW-DF2 made the structures and vibrations, from starts that learned potentials proposed, and r²SCAN+rVV10, optB88-vdW and RPBE are single points on those structures. optB88-vdW is close kin to rev-vdW-DF2, so their agreement shows little, and RPBE has no dispersion, so it binds large fragments too weakly. A star marks what is adsorbed. Each fragment is alone in its cell on a clean face, where a film that grows is crowded and rough. Energies are electronic, with no zero-point energy unless they say so. The slab is Hf24Si24, with its lowest 20 atoms held, in a cell of 1.07 nm² by 22.5 Å, with a dipole correction. Its k-mesh is 2×2 shifted for structures and 3×3 for energies, which are extrapolated from a Gaussian smearing of 0.2 eV. Each energy had a search for lower electronic states. rev-vdW-DF2's also tested for a magnet, and the other methods have spin only where it found one. Wavenumbers are with the slab held still, so by the reduced mass the stretch of a bond to one of its atoms is too low, by up to about half where that atom is much the lighter. Reactants and products are each at their lowest found, and apart, from runs that aren't among those timed here. Atoms count as bonded within 1.22 times the sum of their covalent radii plus 0.1 Å, and hollows of different stacking aren't told apart.", "search": "The learned potential PET-MAD began 18 scans and 40 guesses with the bonds half made, and refined the lowest, which it also tried at 24 other places. Another learned potential climbed from 32 copies of the lowest tops. DFT tried 4 of the lowest paths, and a lower one may exist. Moves between sites and conformers are taken to be faster than the step. One calculator jumped between all these structures, which is the likely cause of any warning on its trajectory's energy.", "known_errors": ["Against 15 barriers of small molecules on Ru, Rh, Ir and NiAl, derived from measurements (three are those of functionals that match molecular beams, one of them RPBE), the mean absolute error was 0.41 eV (46% of the mean size) in rev-vdW-DF2, 0.50 (55%) in r²SCAN+rVV10, 0.35 (39%) in optB88-vdW and 0.16 (18%) in RPBE. On average rev-vdW-DF2 put the 7 from the gas 0.56 eV (77%) too low, the 5 splittings on the surface 0.29 eV (31%) too low and the 3 recombinations 0.28 eV (22%) too high. In rev-vdW-DF2, 29 differences between them of over 0.2 eV (0.87 on average) were 58% off, and 86% had the right sign. So rev-vdW-DF2 missed our pass mark (0.2 eV and 25%, with differences under 50% off and 85% right in sign). RPBE met it. Trends between faces are barely tested. No measured case had a halogen, a precursor or a large ligand, or was on Mo or a silicide.", "In all 26 whole reactions that were checked against tabulated enthalpies (of metal halides, carbonyls and RuO₄), all four methods put the way from the gaseous precursor to the film too far uphill, by a mean 1.6 to 1.9 eV a molecule (47% to 57% of the mean size). Their spread doesn't show this error, and how it's shared among the steps is unknown.", "A random 162 steps were searched again on PET-MAD alone, about three times as hard and from another seed. In rev-vdW-DF2 its top was over 0.1 eV lower (about 14% of a typical barrier) in 24, and that much higher in 11. Only 10 of the lower ones were converged saddles that lead to the products, and those were at most 0.5 eV lower.", "As a test of the program alone, VASP made r²SCAN+rVV10 single points on the same structures for 1099 steps of smaller fragments without spin. Its barriers differed from our DFT code's by a mean 0.004 eV (0.6% of their mean size), and by at most 0.03."], "outcome": "The top is a saddle that was converged on DFT's forces, with a negative curvature along its mode. DFT relaxations from its two sides gave the structures before and after it. Those could stop at 0.05 eV/Å, so either may be a shelf and no true minimum.", "top_above_the_reactants_eV": {"rev-vdW-DF2": 1.61, "r²SCAN+rVV10": 1.83, "optB88-vdW": 1.63, "RPBE": 1.42, "range": "0.41 eV, 25% of their mean size (0.22 eV without RPBE)"}, "reaction_energy_eV": {"rev-vdW-DF2": 0.95, "r²SCAN+rVV10": 1.14, "optB88-vdW": 0.95, "RPBE": 0.63, "range": "0.51 eV, 56% of their mean size (0.19 eV without RPBE)", "signs": "agree"}, "rates": {"about": "By transition-state theory, at kT/h over the highest in free energy of the top and the two sides, with no tunnelling, diffusion or count of equivalent paths. Where two fragments meet, a constant is per site, and is to be multiplied by both coverages. The adsorbate's atoms vibrate harmonically on a rigid slab, with imaginary modes and those under 50 cm⁻¹ raised to that, which understates the entropy of what is loosely bound.", "°C": [200, 300, 400], "forward": {"rev-vdW-DF2_zero_point_change_to_the_top_eV": -0.02, "rev-vdW-DF2_prefactor_over_the_top_at_300_°C_per_s": "3.6e+13", "log10_rate_constant_per_s": {"rev-vdW-DF2": [-3.4, -0.4, 1.7], "r²SCAN+rVV10": [-5.8, -2.4, 0.0], "optB88-vdW": [-3.6, -0.5, 1.6], "RPBE": [-1.3, 1.3, 3.1], "range": [4.5, 3.7, 3.1], "range_without_RPBE": [2.4, 2.0, 1.7]}}, "backward": {"rev-vdW-DF2_zero_point_change_to_the_top_eV": -0.01, "rev-vdW-DF2_prefactor_over_the_top_at_300_°C_per_s": "2.4e+12", "log10_rate_constant_per_s": {"rev-vdW-DF2": [5.5, 6.7, 7.5], "r²SCAN+rVV10": [5.1, 6.4, 7.3], "optB88-vdW": [5.3, 6.5, 7.4], "RPBE": [4.1, 5.6, 6.6], "range": [1.4, 1.1, 0.9], "range_without_RPBE": [0.4, 0.3, 0.2]}}}, "in_rev-vdW-DF2": {"apart": {"HfF2*": "Hf to 3 Hf and 2 Si; F to 1 Hf (×2)", "HfF*": "Hf to 4 Hf and 2 Si", "F*": "F to 1 Hf"}, "along_the_path": {"before": {"eV_against_the_top_on_the_structures_mesh": -1.47, "parting_Hf1–F3_Å": 2.03, "bonded": "Hf to 4 Hf and 2 Si; F to 1 Hf"}, "top": {"eV_against_the_top_on_the_structures_mesh": 0.0, "parting_Hf1–F3_Å": 4.15, "bonded": "Hf to 4 Hf and 2 Si; F to 2 Hf"}, "after": {"eV_against_the_top_on_the_structures_mesh": -0.07, "parting_Hf1–F3_Å": 4.4, "bonded": "Hf to 4 Hf and 2 Si; F to 2 Hf"}}, "at_the_top": {"bonds_to_the_slab_Å": {"Hf1–Si(s)": [2.59, 2.82], "Hf1–Hf(s)": [3.18, 3.2, 3.33, 3.71], "F3–Hf(s)": [2.02, 2.72]}, "own_bonds_Å": {"Hf1–F2": 1.92}, "bader_charge_e": -0.28, "bader_charges_e": {"Hf1": 1.18, "F2": -0.71, "F3": -0.75}, "work_function_eV": {"clean": 4.4, "with_it": 5.0}, "d_band_centre_of_the_bonded_atoms_when_clean_eV": 1.44, "largest_move_of_a_slab_atom_Å": 0.38, "wavenumbers_cm-1": "90i 34 48 75 99 126 162 445 607", "structure_Å": "Hf1 0.00 0.00 1.49; F2 0.46 0.11 3.35; F3 -0.83 4.06 1.20; Si(s) -0.23 -0.13 -1.09; Hf(s) 2.16 1.07 -0.82; Hf(s) -1.73 -2.31 -0.85; Hf(s) -0.77 2.61 -0.20; Hf(s) 1.51 -2.06 -0.40; Si(s) -2.41 0.36 0.07; Hf(s) -0.18 5.76 -0.81"}}, "run_times": ["a search for a fragment's poses with the learned potential PET-MAD (51 atoms): 231 s on 16 vCPUs (AMD EPYC).", "a search for a step's saddles with the learned potential PET-MAD (51 atoms): 818 s on 16 vCPUs (AMD EPYC).", "rev-vdW-DF2 search for a saddle and its ends in our DFT code, with the learned potential PET-MAD choosing the steps, 2 runs (51 atoms): 349 to 562 s each on 16 vCPUs (AMD EPYC).", "rev-vdW-DF2 relaxation of a slab in our DFT code (48 atoms): 69 s on 16 vCPUs (Intel Xeon).", "rev-vdW-DF2 single point on a slab in our DFT code, with a search for lower electronic states, 3 runs (48 to 51 atoms): 25 to 264 s each on 16 vCPUs (AMD EPYC, Intel Xeon).", "r²SCAN+rVV10 single point on a slab in our DFT code, with a search for lower electronic states, 2 runs (48 to 51 atoms): 76 to 90 s each on 16 vCPUs (AMD EPYC).", "optB88-vdW single point on a slab in our DFT code, with a search for lower electronic states, 2 runs (48 to 51 atoms): 47 to 50 s each on 16 vCPUs (AMD EPYC, Intel Xeon).", "RPBE single point on a slab in our DFT code, with a search for lower electronic states, 2 runs (48 to 51 atoms): 24 to 28 s each on 16 vCPUs (AMD EPYC).", "searches for saddles and their ends with a learned potential, and not DFT (51 atoms): 58 s on one shared H100.", "rev-vdW-DF2 force constants of an adsorbate by finite differences in our DFT code (51 atoms): 320 s on 16 vCPUs (Intel Xeon)."]}